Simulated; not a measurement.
{"formula": "Tl2ZrI8", "space_group": "C2/m", "property": "Bader charges", "method": {"name": "r²SCAN+rVV10, with Bader's analysis of the density", "program": "our DFT code", "known_error": "In our tests on over 100 crystals, our DFT code's and VASP's mean charges of an element differed by 0.01 e in the median, and by about 0.3 e at most, in perchlorates, where our DFT code's match a calculation with all the electrons."}, "notes": ["Sites are numbered by element in the order of the structure's list, and are given only where an element's atoms differ by 0.05 e or more.", "A Bader charge is not an oxidation state: in a salt it's usually smaller, and in an alloy it also counts how the atoms share the space.", "Our own script averages the atoms' charges, and gives any maximum of the density on a bond between two like atoms of a non-metal or metalloid to those atoms.", "The values leave out spin–orbit coupling.", "The remaining notes are on the crystal's structure and ground state.", "With spin–orbit coupling a gap in r²SCAN+rVV10 is usually too narrow, so it needn't be nearer the real one than the gap without."], "caution": "The crystal's structure or ground state is in some doubt; see the notes after the results.", "values": {"mean_charges_e": {"Tl": 0.62, "Zr": 2.04, "I": -0.41}, "charges_of_unlike_sites_e": {"I1": -0.45, "I2": -0.12, "I3": -0.53}, "mean_basin_volumes_Å3": {"Tl": 29.3, "Zr": 14.3, "I": 48.5}}, "structure": {"cell": {"a": 12.596, "b": 10.312, "c": 7.235, "beta": 94.23}, "sites": [["Tl", "4i", 0.3253, 0, 1.0181], ["Zr", "2a", 0, 0, 0], ["I", "4i", 0.1573, 0, 0.312], ["I", "4i", 0.4384, 0, 0.6571], ["I", "8j", 0.1201, 0.19, 0.816]], "relaxed_in": "r²SCAN+rVV10", "starting_structure": "a calculated one from the Alexandria database"}, "ground_state": {"method": "r²SCAN+rVV10", "program": "our DFT code", "energy_above_hull_meV_per_atom": 81, "magnetic_order": "none"}, "notes_on_the_results": {"notes": ["The remaining notes are on the crystal's structure and ground state.", "At its size, the gap in r²SCAN+rVV10 is typically 20 to 40% too narrow, by our tests, and can be under half the real one."]}, "run_times": {"this_property": ["Our DFT code, r²SCAN+rVV10 single point with Bader charges (11 atoms, 80 k-points): 27 s on 16 vCPUs (Intel Xeon)."]}}